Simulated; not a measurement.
{"formula": "Cs5Br2Cl3", "space_group": "C2/m", "property": "electric field gradients and quadrupole couplings", "method": {"name": "r²SCAN+rVV10", "program": "dft", "known_error": "In our tests on 74 crystals, 83 quadrupole couplings of various elements lay typically 10% from the measured ones, and within 25% four times in five, though small ones can be far off."}, "notes": ["The gradients are for atoms at rest. Vzz is the tensor's principal value of largest size. A coupling is the size of eQVzz/h, for the isotope's tabulated quadrupole moment Q (Stone, IAEA, INDC(NDS)-0833, 2021). A site's number counts its element's sites in the structure's order.", "The remaining notes are on the crystal's structure and ground state.", "The gap of a halide in r²SCAN+rVV10 is typically 25 to 35% too narrow, by our tests."], "caution": "Some of these results are doubtful; see the notes after them.", "structure": {"cell": {"a": 17.973, "b": 4.757, "c": 12.779, "beta": 126.7}, "sites": [["Cs", "2a", 0, 0, 0], ["Cs", "4i", 0.0965, 0, 0.4153], ["Cs", "4i", 0.2905, 0, 0.196], ["Br", "4i", 0.333, 0, 0.7323], ["Cl", "2d", 0, 0.5, 0.5], ["Cl", "4i", 0.1142, 0, 0.8716]], "relaxed_in": "r²SCAN+rVV10", "starting_structure": "a calculated one from the Alexandria database"}, "values": {"sites": {"Cs1": {"Vzz_1e21_V_per_m2": -9.71, "asymmetry": 0.16, "isotope": "133Cs", "quadrupole_coupling_size_MHz": 0.805, "highest_NQR_line_MHz": 0.172}, "Cs2": {"Vzz_1e21_V_per_m2": -3.44, "asymmetry": 0.72, "isotope": "133Cs", "quadrupole_coupling_size_MHz": 0.285, "highest_NQR_line_MHz": 0.058}, "Cs3": {"Vzz_1e21_V_per_m2": 1.72, "asymmetry": 0.38, "isotope": "133Cs", "quadrupole_coupling_size_MHz": 0.143, "highest_NQR_line_MHz": 0.03}, "Br": {"Vzz_1e21_V_per_m2": 0.96, "asymmetry": 0.25, "isotope": "79Br", "quadrupole_coupling_size_MHz": 7.2, "highest_NQR_line_MHz": 3.64}, "Cl1": {"Vzz_1e21_V_per_m2": -0.88, "asymmetry": 0.94, "Vzz_axis": "at 27° to its shortest bond (to Cs)", "isotope": "35Cl", "quadrupole_coupling_size_MHz": 1.74, "highest_NQR_line_MHz": 0.992}, "Cl2": {"Vzz_1e21_V_per_m2": -0.28, "asymmetry": 0.8, "Vzz_axis": "along b", "isotope": "35Cl", "quadrupole_coupling_size_MHz": 0.548, "highest_NQR_line_MHz": 0.302}}}, "ground_state": {"method": "r²SCAN+rVV10", "program": "dft", "energy_above_hull_meV_per_atom": 74, "magnetic_order": "none"}, "notes_on_the_results": {"notes": ["By Löwdin's projections, Cl1's p orbital along the axis of Vzz holds 1.84 electrons, and the two across it 1.83 each on average; Cl2's p orbital along the axis of Vzz holds 1.85 electrons, and the two across it 1.82 each on average. These counts move charge from anions to cations, so they compare only between sites with like neighbours, and to about 0.03 electron. In our tests an imbalance of under 0.2 electron followed the gradient poorly.", "Where the asymmetry is near 1, Vzz's sign and axis say little."]}, "run_times": {"this_property": ["r²SCAN+rVV10 single point with electric field gradients (10 atoms, 108 k-points): 12 s on 16 vCPUs (Intel Xeon).", "r²SCAN+rVV10 single point (10 atoms, 108 k-points): 16 s on 16 vCPUs (Intel Xeon).", "Together these used 7.5 vCPU-minutes."]}}